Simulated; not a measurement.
{"property": "core-level binding energies and their shifts (XPS)", "surface": "hydroxylated monoclinic HfO₂(-111), with 2.3 terminal OH, 2.3 bridging OH and 2.3 H₂O per nm²", "species": "NF3 (nitrogen trifluoride), after a reaction on the surface. It is split into FNO (with O from the slab, with no bond to the surface) and 2 × F (bonded to the surface's Hf). Within the adsorbate 2 F–N bonds opened. Within the slab 1 Hf–O and 1 O–H bonds opened and 1 O–H bond formed.", "structure_from": "r²SCAN+rVV10 in our DFT code relaxed it, after a search with a learned potential. That search was for the whole adsorbate and met this product on the way, so other products may lie lower, and the barrier to it wasn't calculated. In that functional it lies at -5.01 eV from the clean slab and the free adsorbate.", "series": ["Core levels of the products of the adsorption of fluorinating gases on hydroxylated monoclinic HfO₂(-111), with 2.3 terminal OH, 2.3 bridging OH and 2.3 H₂O per nm², changing the gas", "Core levels of the products of the adsorption of the compounds MF3 on hydroxylated monoclinic HfO₂(-111), with 2.3 terminal OH, 2.3 bridging OH and 2.3 H₂O per nm², changing the central atom M", "Core levels of the products of the adsorption of NF3 on monoclinic HfO₂(-111), changing how the surface is ended"], "slab": "The slab was cut from the bulk crystal, with 3 trilayers, of which the lowest is held. Water was partly split on it, at places that were sought with the learned potential PET-MAD and ranked in r²SCAN+rVV10. Its back has the same ending, which is held too. Here its cell has 24 H, 84 O, 36 Hf, N and 3 F in all, on 1.31 nm², which makes 0.76 of the added species per nm².", "definition": "A binding energy is the energy that takes one electron out of that atom's core shell, with the other electrons relaxed and the nuclei held, as in the main line of an X-ray photoelectron spectrum (XPS). It counts from the clean face's vacuum level, with the substrate's own lines held where they are on the clean face, as spectra are aligned in practice. A measured spectrum counts from the sample's Fermi level, and so lies several eV lower, so it's the distances between the lines here, the substrate's included, that compare with one. A shift is this line less the other, so that a positive one is a higher binding energy. Its initial-state part is the change in the depth of the shell's Kohn–Sham level without a hole, and its final-state part is the rest, which is negative where the hole is better screened. Satellites, multiplets and vibrations are left out.", "method": "Plane-wave PAW DFT in VASP 6.6.1, in r²SCAN, HSE06 and PBEsol, all on that one structure, with a cutoff of 450 eV, real-space projectors, Gaussian smearing of 0.05 eV, the Γ point, and the Coulomb kernel cut off across the vacuum. The PAW files are H, O, Hf_sv_GW, N_GW and F. Each energy is the difference of two self-consistent total energies, with and without the hole (ΔSCF). The hole is spherical and has no spin, and the rest of the core is frozen. The runs have no spin. The electron leaves the slab. Our own classical correction turns the thin slab, with a hole in every cell, into a thick solid with one hole. It treats the hole as a charge in a layered dielectric (after Komsa and Pasquarello, Phys. Rev. Lett. 110, 095505, 2013), whose permittivity is the slab's own answer to a field in r²SCAN. With a hole the bands' fillings are held, with few or no empty bands, so VASP's warnings of too few bands and of their order are expected. The energy is minimised until a step gains under 3 meV, or for at most 16 steps (twice, if those still gain over 30), in PBEsol from the ground state's orbitals, and then in each other functional from the last one's. That aims at the state which grows out of the ground state, though where the hole pulls an empty level down, electrons can drift into it. Charges are Bader's, from critic2, and count the hole's own. They're only a rough guide to a shift, since a hole makes its atom's basin swell, and the border between two atoms of one element moves easily. So a species' gain of Bader electrons overstates what the hole draws from the slab, most of all where its atom is bonded to the surface. A bond here is a distance within about 0.4 Å of the sum of two covalent radii.", "scale": "The calculation gives only differences, so each functional is made to match one measured line of each element, which no shift depends on: F 1s at 694.31 eV in HF gas (as given by Beach, 1985); N 1s at 405.52 eV in NH3 gas (as given by Jana and Herbert, 2023); Hf 4f7/2 at 14.2 eV from the Fermi level in hafnium (as given by the X-Ray Data Booklet), with HSE06 made to match r²SCAN on HfCl4 gas instead; O 1s at 539.9 eV in H2O gas (as given by Ozaki et al., 2016). ", "known_errors": "Our lab check was on OH, water and small molecules on oxides, half of them on TiO₂. r²SCAN missed 14 measured shifts between two lines of one element in one sample by 0.30 eV on average, or 11% of their mean size (HSE06 by 0.31 eV and PBEsol by 0.29 eV), and by 1.1 at most, and had the right sign in 14 of the 14 of 0.2 eV or more. It missed 4 distances between lines of unlike elements by 0.34 eV on average, or 0.16% (HSE06 by 0.26 eV and PBEsol by 0.53 eV), and by 0.5 at most. That met our own marks. It had no case like this one, with such a species on this sort of substrate, so these values' errors may be larger. A transition metal's own line in a compound is less sure: r²SCAN missed 6 measured shifts of Ti, Cr, Fe and Co between gases by 0.45 eV on average, or 18% (HSE06 by 0.30 eV). The scale of Hf is set in a metallic crystal, and carries over to other materials less well. On such scales r²SCAN's binding energies of gases were off from measurements by -0.1 to +0.1 eV for Sn, -1.2 to -0.3 eV for Ti, -1.1 to -0.3 eV for Cr, +0.3 to +0.4 eV for Fe and +0.2 to +0.9 eV for Co (at most 0.3%), and no other element was tested. A distance between such a line and another element's has that error too, and shifts between like compounds should be surer. On the molecules by which we chose the PAW files, r²SCAN's shifts differed on average from those of all-electron PySCF, whose whole core relaxes, by 0.03 eV for F (3%; 8 molecules; 0.01 eV in the final-state part alone), 0.04 eV for N (1%; 8 molecules; 0.02 eV in the final-state part alone), 0.04 eV for Hf (2%; 3 molecules; 0.25 eV in the final-state part alone) and 0.03 eV for O (2%; 8 molecules; 0.05 eV in the final-state part alone). In tests on a few insulators and semiconductors, a line moved by 0.03 eV on average and 0.16 at most with the holes twice as far apart, at the same coverage (21 holes, in PBEsol); by 0.03 eV on average and 0.10 at most with a thicker slab (9 holes, in PBEsol); by 0.01 eV on average and 0.08 at most with a finer k-mesh (15 holes, in PBEsol); by 0.03 eV on average and 0.13 at most with a cutoff of 600 eV and exact projectors (9 holes, in r²SCAN). Between our thin slabs of one compound, the distance of the substrate's own lines from each other varies by up to about 0.4 eV (0.7 in SrTiO₃). No shift of a surface species from a free molecule was checked against measurements, and such a one also has the error of the face's vacuum level. The lines are for this coverage, and include the field of the species in the other cells. In three PBEsol tests outside metals, a quarter of the coverage moved a line by 0.14 to 0.37 eV, or 14 to 27% of the species' change to the vacuum level. A line also depends on its structure: bonds 0.02 Å shorter moved one molecule's Hf 4f by 0.22 eV.", "substrate": {"about": "Its own lines are of a hole on one atom near the clean slab's middle, which is only 5 Å under its outermost atoms, moved by their initial-state shifts to the mean of that element's atoms there.", "binding_energy_eV": {"Hf 4f7/2": {"r²SCAN": 20.85, "HSE06": 20.83, "PBEsol": 20.5}, "O 1s": {"r²SCAN": 534.74, "HSE06": 534.72, "PBEsol": 534.89}}, "standard_deviation_of_those_atoms'_levels_in_r²SCAN_eV": {"Hf": 0.04, "O": 0.27}, "electronic_permittivity_in_the_slab's_middle_in_r²SCAN": 4.5, "change_of_the_vacuum_level_from_the_clean_face's_in_r²SCAN_eV": 0.36}, "lines": [{"line": "F 1s", "atom": "F1", "which_is": "F, bonded to Hf of the surface", "atoms_like_it_with_itself": 1, "bond_lengths_ang": {"surface Hf": [1.98]}, "height_over_the_clean_face's_outermost_heavy_atom_ang": 0.0, "binding_energy_eV": {"r²SCAN": 688.56, "HSE06": 688.5, "PBEsol": 688.59}, "shifts": [{"from": "free NF3's F bonded to N", "eV": {"r²SCAN": -6.24, "HSE06": -6.35, "PBEsol": -6.18}, "initial-state_part_in_r²SCAN_eV": -4.42, "final-state_part_in_r²SCAN_eV": -1.82}], "in_r²SCAN": {"bader_charge_without_and_with_the_hole_e": [-0.75, 0.01], "species'_gain_of_bader_electrons_with_the_hole": 0.25, "correction_for_the_hole's_images_already_included_eV": 2.53}}, {"line": "F 1s", "atom": "F2", "which_is": "F, bonded to Hf of the surface", "atoms_like_it_with_itself": 1, "bond_lengths_ang": {"surface Hf": [2.03]}, "hydrogen_bonds": ["accepted from O, 1.76 Å from the H"], "height_over_the_clean_face's_outermost_heavy_atom_ang": -0.4, "binding_energy_eV": {"r²SCAN": 689.1, "HSE06": 689.03, "PBEsol": 689.11}, "shifts": [{"from": "free NF3's F bonded to N", "eV": {"r²SCAN": -5.69, "HSE06": -5.82, "PBEsol": -5.66}, "initial-state_part_in_r²SCAN_eV": -3.83, "final-state_part_in_r²SCAN_eV": -1.86}], "in_r²SCAN": {"bader_charge_without_and_with_the_hole_e": [-0.77, 0.0], "species'_gain_of_bader_electrons_with_the_hole": 0.27, "correction_for_the_hole's_images_already_included_eV": 2.48}}, {"line": "N 1s", "atom": "N3", "which_is": "N, bonded to O of the surface", "atoms_like_it_with_itself": 1, "bond_lengths_ang": {"surface O": [1.1]}, "height_over_the_clean_face's_outermost_heavy_atom_ang": 0.8, "binding_energy_eV": {"r²SCAN": null, "HSE06": null, "PBEsol": null}}, {"line": "F 1s", "atom": "F4", "which_is": "F (which has no bond to the surface)", "atoms_like_it_with_itself": 1, "hydrogen_bonds": ["accepted from O, 1.64 Å from the H"], "height_over_the_clean_face's_outermost_heavy_atom_ang": 1.5, "doubt": "Its energy was slow to settle, probably as electrons drifted into a level that the hole pulls down. So every functional's value may include some or all of that transfer, and a measured line may be split, or lie higher. The hole draws much of an electron from the slab, although its species has no bond to the surface. That state may be weak in a spectrum, whose main line would then lie higher.", "binding_energy_eV": {"r²SCAN": 688.59, "HSE06": 688.59, "PBEsol": 688.7}, "shifts": [{"from": "free NF3's F bonded to N", "eV": {"r²SCAN": -6.2, "HSE06": -6.27, "PBEsol": -6.07}, "initial-state_part_in_r²SCAN_eV": -3.48, "final-state_part_in_r²SCAN_eV": -2.72}], "in_r²SCAN": {"bader_charge_without_and_with_the_hole_e": [-0.51, 0.05], "species'_gain_of_bader_electrons_with_the_hole": 0.42, "correction_for_the_hole's_images_already_included_eV": 2.75}}, {"line": "Hf 4f7/2", "atom": "Hf5", "which_is": "surface Hf bonded to 6 O, and to F of the species", "atoms_like_it_with_itself": 2, "bond_lengths_ang": {"O": [2.0, 2.12, 2.16, 2.16, 2.2, 2.36], "species F": [1.98]}, "height_over_the_clean_face's_outermost_heavy_atom_ang": -1.9, "binding_energy_eV": {"r²SCAN": 20.99, "HSE06": 20.98, "PBEsol": 20.63}, "shifts": [{"from": "the substrate's own line", "eV": {"r²SCAN": 0.13, "HSE06": 0.15, "PBEsol": 0.13}, "initial-state_part_in_r²SCAN_eV": -0.14, "final-state_part_in_r²SCAN_eV": 0.27}], "in_r²SCAN": {"bader_charge_without_and_with_the_hole_e": [2.68, 2.86], "range_of_the_like_atoms'_initial-state_shifts_from_this_one_eV": [0.0, 0.29], "correction_for_the_hole's_images_already_included_eV": 2.35}}, {"line": "O 1s", "atom": "O6", "which_is": "surface O bonded to N of the species", "atoms_like_it_with_itself": 1, "bond_lengths_ang": {"species N": [1.1]}, "height_over_the_clean_face's_outermost_heavy_atom_ang": 1.4, "binding_energy_eV": {"r²SCAN": null, "HSE06": null, "PBEsol": null}}, {"line": "O 1s", "atom": "O7", "which_is": "surface O bonded to H and 3 Hf", "atoms_like_it_with_itself": 1, "bond_lengths_ang": {"H": [0.97], "Hf": [2.22, 2.3, 2.36]}, "height_over_the_clean_face's_outermost_heavy_atom_ang": -1.6, "binding_energy_eV": {"r²SCAN": 536.67, "HSE06": 536.68, "PBEsol": 536.66}, "shifts": [{"from": "the substrate's own line", "eV": {"r²SCAN": 1.93, "HSE06": 1.96, "PBEsol": 1.78}, "initial-state_part_in_r²SCAN_eV": 0.95, "final-state_part_in_r²SCAN_eV": 0.98}], "in_r²SCAN": {"bader_charge_without_and_with_the_hole_e": [-1.37, null], "correction_for_the_hole's_images_already_included_eV": 2.38}}], "agreement_of_the_functionals": {"shifts_whose_sign_they_agree_on": 5, "shifts_whose_sign_they_disagree_on": 0, "their_mean_span": "0.15 eV, or 4% of the shifts' mean size"}, "clean_face's_top_atoms'_binding_energies_in_r²SCAN_eV": ["O bonded to 2 H and Hf, 0.0 Å deep: 537.98", "Hf bonded to 6 O, 2.1 Å deep: 21.13", "O bonded to H and Hf, 0.3 Å deep: 535.97", "O bonded to H and 2 Hf, 1.0 Å deep: 536.33", "Hf bonded to 7 O, 2.6 Å deep: 21.05", "O bonded to 3 Hf, 1.7 Å deep: 534.41", "O bonded to 4 Hf, 3.0 Å deep: 535.10", "O bonded to 3 Hf, 2.3 Å deep: 534.28"], "structure": {"about": "In Å, with z along the outward normal. The atoms with lines are numbered, and the rest of the species and the slab's nearest atoms follow.", "cell_ang": [[11.87, 0.0, 0.0], [-4.945, 11.033, 0.0], [0.0, 0.0, 23.0]], "atoms": ["F1 0.00 0.00 0.00", "F2 -2.68 -1.69 -0.41", "N3 -2.34 1.37 0.78", "F4 -3.88 1.41 1.51", "Hf5 0.56 0.20 -1.90", "O6 -1.65 1.97 1.39", "O7 -0.42 -1.93 -1.60", "H -0.54 -1.82 -0.64", "H -4.71 0.43 0.49", "H -4.23 -0.95 0.01", "O 1.83 1.71 -2.21", "Hf -2.52 -1.45 -2.41", "O 1.52 -0.84 -3.48", "O -1.20 0.08 -3.16", "O -0.58 2.02 -1.62", "O 2.30 -0.82 -1.03", "Hf 0.05 -4.00 -2.25", "H -3.56 -3.86 -0.48", "O -1.99 -3.42 -3.00", "O -4.45 -2.01 -2.28", "O -3.34 2.96 -1.03", "O -5.01 -0.36 -0.02", "H 1.17 -3.12 0.11", "H 2.74 -0.37 -0.31", "H -2.85 3.73 -0.67", "O 0.74 -3.97 -0.03", "O 2.05 -3.34 -2.32", "O -3.57 0.39 -2.30", "O -4.09 -4.48 -1.00", "Hf 0.68 3.54 -2.25", "Hf 3.27 -1.73 -2.67"]}, "run_times": ["the ground state of a slab in VASP, in PBEsol and then r²SCAN and then HSE06, with its answer to a field (148 atoms): 3,701 s on 16 vCPUs (Intel Xeon).", "a core hole of a slab in VASP, in PBEsol and then r²SCAN and then HSE06, 7 runs (148 atoms): 2,058 to 3,404 s each on 16 vCPUs (AMD EPYC, Intel Xeon).", "a core hole of a slab in VASP, in r²SCAN and then HSE06 (148 atoms): 3,088 s on 16 vCPUs (AMD EPYC)."]}